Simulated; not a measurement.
{"formula": "RbKPtC2", "space_group": "P3m1", "property": "band gap", "method": {"name": "HSE06, without phonons or spin–orbit coupling, but for the values that name the coupling", "program": "dft", "known_error": "In our tests on nine compounds of Pd, Pt or Ir without moments, none an oxide, fluoride or chloride, HSE06 missed the measured gap by 0.3 eV on average, either way."}, "notes": ["The change that spin–orbit coupling makes to the gap is from HSE06 made self-consistent with it."], "values": {"band_gap_eV": 1.71, "gap_type": "indirect, but nearly direct", "valence_top_at": "A", "conduction_bottom_at": "L", "least_direct_gap_eV": 1.73, "least_direct_gap_at": "L", "band_gap_with_spin_orbit_eV": 1.4, "least_direct_gap_with_spin_orbit_eV": 1.42}, "structure": {"cell": {"a": 5.277, "c": 5.204}, "sites": [["Rb", "1a", 0, 0, 0], ["K", "1b", "1/3", "2/3", 0.4418], ["Pt", "1c", "2/3", "1/3", 0.7029], ["C", "1c", "2/3", "1/3", 0.0816], ["C", "1c", "2/3", "1/3", 0.325]], "relaxed_in": "r²SCAN", "starting_structure": "a calculated one from the Open Quantum Materials Database"}, "ground_state": {"method": "r²SCAN", "program": "dft", "energy_above_hull_meV_per_atom": 6, "band_gap_eV": 1.17, "band_gap_with_spin_orbit_eV": 0.84, "magnetic_order": "none"}, "run_times": {"this_property": ["HSE06 single point with band energies (5 atoms, 5×5×5 k-mesh, bands at 8 k-points): 15 s on 16 vCPUs (AMD EPYC).", "HSE06 single point (5 atoms, 48 k-points): 6 s on 16 vCPUs (AMD EPYC).", "HSE06+SOC single point (5 atoms, 48 k-points): 22 s on 16 vCPUs (AMD EPYC).", "Together these used 11 vCPU-minutes."]}}